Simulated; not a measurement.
{"material": "PdSn₃ on Ga₂AsSb(001)", "family": "metallic compounds on III–V and II–VI semiconductors", "design": {"semiconductor": "Ga2AsSb", "face": "(001)", "contact": "PdSn3"}, "name": "PdSn₃ on Ga₂AsSb(001)", "semiconductor": "Ga2AsSb", "semiconductor_face": "(001)", "contact": "PdSn3", "contact_structure": "relaxed from COD 1536193", "contact_space_group": "Cmce", "spin": "none, so any magnetic order is left out", "terminating_element": null, "segregated_element": null, "method": "Periodic cells of alternating semiconductor and contact, each with two interfaces and its own orientation of the contact, which takes the strain. The learned potential PET-MAD chose each cell's endings and arrangement. Our DFT code then relaxed all but the semiconductor's middle in r²SCAN (PAW, 480 eV). A barrier joins r²SCAN's Fermi level to the bulk's HSE06 band edges through the electrostatic potential in that middle, with spin–orbit coupling in the valence edge. It and the interface energy are means of the cell's two interfaces. The interface energy is against the bulk semiconductor and the strained contact, whose strain energy is the learned potential's, at the chemical potentials given, which are in the middle of any range that is left free, and against the pure element for any added atoms. That with no reservoir has each cell at the potentials that favour it least, of those that the two crystals allow with the difference between the two mixed elements held as given. A relaxation has settled once its forces are under 0.12 eV/Å and the next step promises under 0.03 eV, or once they are under 0.35 eV/Å and two steps have gained under 0.03 eV.", "check_against_measurements": {"summary": "This method failed its comparison with measurements on such contacts. Against 47 published barriers of cleanly laid contacts on III–V crystals, nearly all pure metals and two on an antimony-covered face, it was 0.30 eV off (root mean square), and 0.19 eV too low on average. The difference between two contacts on one crystal was 0.22 eV off, which is worse than the 0.17 eV of predicting none, though the difference between two semiconductors under one metal did beat that. These compounds, the ordered alloys and interface energies are unchecked. So these values are this method's, and aren't known to be a real contact's.", "properties": {}}, "notes": ["with one cell, the barrier is that of the arrangement found, and another search could give a different one", "arsenic's chemical potential is against its layers as r²SCAN relaxed them, which lie much further apart than in grey arsenic", "every interface is clean and at 0 K; the search lets the outer 3 to 4 Å of each crystal mix, which for a reactive metal can take up most or all of the contact, as that may be only 11 Å thick", "the search is short and can miss the lowest arrangement, and the barriers have no image lowering or band bending", "the k-mesh is shifted to leave out the zone's centre, so states at a band's very edge aren't sampled; a negative barrier means that the Fermi level lies in the band, and its size is rough", "VASP supplied the band edges' small steps from the k-mesh to the true extrema, and the spin–orbit shift", "the two mixed elements' chemical potentials differ as the energies of formation of GaAs and GaSb do, or as nearly as the contact allows", "Ga₂AsSb is an ordered crystal, which stands for the alloy with equal parts", "a parent compound's calculated gap is 0.2 to 0.4 eV too narrow, so this crystal's is probably narrower than the real alloy's"], "caution": "Some of these results are doubtful; see the notes after them.", "electron_barrier_eV": 0.2, "hole_barrier_eV": 0.21, "hse06_band_gap_eV": 0.41, "interface_energy_J_per_m2": 0.45, "interface_energy_with_no_reservoir_J_per_m2": 0.76, "values_are": "means over the cells", "cells_without_a_result": 0, "barrier_standard_error_eV": 0.14, "barrier_standard_error_is": "from the 0.14 eV by which such a contact's cells usually scatter", "chemical_potentials_against_the_elements_eV": {"Ga": -0.2, "As": -0.63, "Sb": -0.2, "Pd": -0.6, "Sn": -0.2}, "cells": [{"contact_face": "(100)", "contact_strains_percent": [1.8, 1.0], "area_angstrom2": 87.2, "formula": "As20Ga44Pd16Sb25Sn32", "electron_barrier_eV": 0.2, "hole_barrier_eV": 0.21, "interface_energy_J_per_m2": 0.45, "rough_electron_barriers_at_the_semiconductors_upper_and_lower_faces_from_the_field_in_its_middle_eV": [0.27, 0.14], "k_mesh": [4, 4, 1], "largest_force_eV_per_angstrom": 0.052, "relaxation_settled": true, "thickest_mixed_layer_angstrom": 0.0, "contact_atoms": 48, "contact_atoms_over_3.6_angstrom_from_the_semiconductors": 28, "structure_from_the_learned_potential": {"lattice_angstrom": [[4.176, 8.351, 0.0], [-8.351, 4.176, 0.0], [-1.939, 0.065, 39.06]], "species": ["Pd", "Pd", "Pd", "Pd", "Sn", "Sn", "Sn", "Sn", "Sn", "Sn", "Sn", "Sn", "Pd", "Pd", "Pd", "Pd", "Ga", "Ga", "Ga", "Sb", "Sb", "Sb", "Sb", "Sb", "Ga", "Ga", "Ga", "Ga", "Ga", "As", "As", "As", "As", "As", "Ga", "Ga", "Ga", "Ga", "Ga", "Sb", "Sb", "Sb", "Sb", "Sb", "Ga", "Ga", "Ga", "Ga", "Ga", "As", "As", "As", "As", "As", "Ga", "Ga", "Ga", "Ga", "Ga", "Sb", "Sb", "Sb", "Sb", "Sb", "Ga", "Ga", "Ga", "Ga", "Ga", "As", "As", "As", "As", "As", "Ga", "Ga", "Ga", "Ga", "Ga", "Sb", "Sb", "Sb", "Sb", "Sb", "Ga", "Ga", "Ga", "Ga", "Ga", "As", "As", "As", "As", "As", "Ga", "Ga", "Ga", "Ga", "Ga", "Sb", "Sb", "Sb", "Sb", "Sb", "Ga", "Sn", "Pd", "Pd", "Pd", "Pd", "Sn", "Sn", "Sn", "Sn", "Sn", "Sn", "Sn", "Pd", "Pd", "Pd", "Pd", "Sn", "Sn", "Sn", "Sn", "Sn", "Sn", "Sn", "Sn", "Sn", "Sn", "Sn", "Sn", "Sn", "Sn", "Sn", "Sn"], "cartesian_positions_angstrom": [[-4.144, 7.044, -15.332], [0.012, 5.0, -15.323], [-1.975, 11.185, -15.153], [2.137, 9.199, -15.106], [1.936, 6.668, -14.157], [1.652, 3.142, -14.006], [-4.464, 4.553, -13.82], [-3.735, 9.529, -13.659], [-0.268, 9.487, -13.622], [-1.674, 3.532, -13.58], [-1.767, 6.838, -13.656], [0.229, 0.537, -13.445], [-4.372, 7.018, -12.548], [0.247, 5.346, -12.523], [-2.112, 11.333, -12.201], [-2.077, 1.354, -12.081], [-5.989, 8.633, -11.436], [-6.007, 5.359, -11.305], [1.802, 7.337, -11.325], [-4.213, 2.126, -10.534], [-4.072, 10.51, -10.361], [-0.073, 2.036, -10.335], [-0.544, 6.202, -10.157], [-3.576, 6.355, -10.136], [-0.099, 8.471, -8.747], [-4.098, 4.116, -8.737], [-0.042, 4.108, -8.636], [-4.087, 8.448, -8.623], [-0.028, 0.024, -8.645], [-6.234, 4.188, -7.345], [2.102, 4.182, -7.338], [2.031, 8.342, -7.342], [-2.096, 4.118, -7.233], [-2.065, 8.41, -7.209], [-2.078, 10.504, -5.891], [-6.254, 6.263, -5.935], [2.076, 6.269, -5.933], [-2.098, 2.033, -5.896], [-2.087, 6.26, -5.899], [-4.176, 2.088, -4.326], [-4.176, 6.264, -4.326], [-4.176, 10.439, -4.326], [0.0, 2.088, -4.326], [0.0, 6.264, -4.326], [-4.176, 4.176, -2.748], [-4.176, 8.351, -2.748], [0.0, 0.0, -2.748], [0.0, 4.176, -2.748], [0.0, 8.351, -2.748], [-6.264, 4.176, -1.374], [2.088, 4.176, -1.374], [2.088, 8.351, -1.374], [-2.088, 4.176, -1.374], [-2.088, 8.351, -1.374], [-2.088, 10.439, 0.0], [-6.264, 6.264, 0.0], [2.088, 6.264, 0.0], [-2.088, 2.088, 0.0], [-2.088, 6.264, 0.0], [-4.176, 2.088, 1.579], [-4.176, 6.264, 1.579], [-4.176, 10.439, 1.579], [0.0, 2.088, 1.579], [0.0, 6.264, 1.579], [-4.176, 4.176, 3.158], [-4.176, 8.351, 3.158], [0.0, 0.0, 3.158], [0.0, 4.176, 3.158], [0.0, 8.351, 3.158], [-6.264, 4.176, 4.531], [2.088, 4.176, 4.531], [2.088, 8.351, 4.531], [-2.088, 4.176, 4.531], [-2.088, 8.351, 4.531], [-2.088, 10.44, 5.913], [-6.28, 6.267, 5.901], [2.108, 6.264, 5.917], [-2.111, 2.088, 5.917], [-2.077, 6.262, 5.9], [-4.178, 6.262, 7.448], [0.013, 6.271, 7.488], [-0.018, 2.073, 7.492], [-4.158, 10.456, 7.52], [-0.018, 10.412, 7.522], [-4.24, 4.195, 9.041], [-4.101, 8.326, 9.045], [-0.0, 4.174, 9.049], [-0.013, 0.02, 9.128], [0.011, 8.319, 9.13], [-6.199, 8.342, 10.366], [-2.149, 4.188, 10.371], [-6.281, 4.213, 10.502], [-2.065, 8.278, 10.514], [2.085, 8.346, 10.555], [-2.185, 2.176, 11.812], [-2.109, 10.417, 11.794], [2.137, 6.172, 11.827], [-6.21, 6.355, 11.863], [-2.176, 6.149, 11.913], [-0.068, 2.687, 13.266], [0.043, 5.662, 13.341], [-4.27, 2.252, 13.458], [-4.116, 10.264, 13.464], [-4.207, 6.272, 13.649], [-7.553, 4.287, 14.545], [-0.642, 8.332, 15.248], [-3.354, 8.338, 15.245], [-5.06, 4.178, 15.278], [0.963, 6.26, 15.69], [-0.669, 1.911, 15.666], [-3.306, 2.309, 16.578], [-3.198, 5.885, 16.673], [-5.568, 8.609, 16.71], [-2.654, 10.619, 16.674], [-0.599, 4.402, 16.827], [2.838, 7.87, 16.782], [-6.626, 5.848, 16.914], [-4.987, 3.997, 18.181], [-3.099, 8.232, 18.191], [-0.867, 1.886, 18.406], [1.306, 6.03, 18.434], [1.535, 8.514, 19.648], [-4.661, 6.431, 19.593], [0.872, 3.623, 19.665], [-1.248, 9.915, 19.508], [-4.655, 9.93, 19.68], [-2.597, 3.696, 19.607], [-1.18, 6.62, 19.414], [-7.434, 4.316, 19.619], [-1.618, 7.5, 22.319], [0.535, 1.158, 22.444], [0.598, 4.76, 22.403], [-1.524, 10.889, 22.432], [-2.354, 2.634, 22.46], [-4.362, 8.897, 22.482], [-4.33, 5.418, 22.415], [2.038, 7.622, 22.525]]}, "structure_relaxed_in_r2scan": {"lattice_angstrom": [[4.176, 8.351, 0.0], [-8.351, 4.176, 0.0], [-1.947, 0.085, 39.093]], "species": ["Pd", "Pd", "Pd", "Pd", "Sn", "Sn", "Sn", "Sn", "Sn", "Sn", "Sn", "Sn", "Pd", "Pd", "Pd", "Pd", "Ga", "Ga", "Ga", "Sb", "Sb", "Sb", "Sb", "Sb", "Ga", "Ga", "Ga", "Ga", "Ga", "As", "As", "As", "As", "As", "Ga", "Ga", "Ga", "Ga", "Ga", "Sb", "Sb", "Sb", "Sb", "Sb", "Ga", "Ga", "Ga", "Ga", "Ga", "As", "As", "As", "As", "As", "Ga", "Ga", "Ga", "Ga", "Ga", "Sb", "Sb", "Sb", "Sb", "Sb", "Ga", "Ga", "Ga", "Ga", "Ga", "As", "As", "As", "As", "As", "Ga", "Ga", "Ga", "Ga", "Ga", "Sb", "Sb", "Sb", "Sb", "Sb", "Ga", "Ga", "Ga", "Ga", "Ga", "As", "As", "As", "As", "As", "Ga", "Ga", "Ga", "Ga", "Ga", "Sb", "Sb", "Sb", "Sb", "Sb", "Ga", "Sn", "Pd", "Pd", "Pd", "Pd", "Sn", "Sn", "Sn", "Sn", "Sn", "Sn", "Sn", "Pd", "Pd", "Pd", "Pd", "Sn", "Sn", "Sn", "Sn", "Sn", "Sn", "Sn", "Sn", "Sn", "Sn", "Sn", "Sn", "Sn", "Sn", "Sn", "Sn"], "cartesian_positions_angstrom": [[-4.13, 7.006, -15.324], [0.039, 4.951, -15.299], [-1.966, 11.175, -15.133], [2.118, 9.195, -15.092], [1.954, 6.658, -14.151], [1.661, 3.102, -14.022], [-4.451, 4.544, -13.803], [-3.741, 9.548, -13.634], [-0.269, 9.474, -13.628], [-1.685, 3.562, -13.548], [-1.8, 6.882, -13.572], [0.242, 0.538, -13.5], [-4.388, 7.027, -12.549], [0.215, 5.392, -12.52], [-2.104, 11.329, -12.164], [-2.057, 1.358, -12.066], [-6.029, 8.635, -11.426], [-6.036, 5.362, -11.329], [1.828, 7.339, -11.306], [-4.203, 2.133, -10.524], [-4.054, 10.502, -10.345], [-0.065, 2.05, -10.33], [-0.574, 6.21, -10.146], [-3.562, 6.351, -10.143], [-0.091, 8.474, -8.75], [-4.103, 4.113, -8.735], [-0.056, 4.114, -8.627], [-4.088, 8.444, -8.623], [-0.026, 0.028, -8.646], [-6.232, 4.187, -7.339], [2.098, 4.178, -7.336], [2.029, 8.341, -7.338], [-2.103, 4.127, -7.22], [-2.064, 8.41, -7.205], [-2.076, 10.505, -5.888], [-6.253, 6.267, -5.932], [2.073, 6.263, -5.931], [-2.099, 2.031, -5.893], [-2.087, 6.265, -5.896], [-4.176, 2.088, -4.326], [-4.176, 6.264, -4.326], [-4.176, 10.439, -4.326], [0.0, 2.088, -4.326], [0.0, 6.264, -4.326], [-4.176, 4.176, -2.748], [-4.176, 8.351, -2.748], [0.0, 0.0, -2.748], [0.0, 4.176, -2.748], [0.0, 8.351, -2.748], [-6.264, 4.176, -1.374], [2.088, 4.176, -1.374], [2.088, 8.351, -1.374], [-2.088, 4.176, -1.374], [-2.088, 8.351, -1.374], [-2.088, 10.439, 0.0], [-6.264, 6.264, 0.0], [2.088, 6.264, 0.0], [-2.088, 2.088, 0.0], [-2.088, 6.264, 0.0], [-4.176, 2.088, 1.579], [-4.176, 6.264, 1.579], [-4.176, 10.439, 1.579], [0.0, 2.088, 1.579], [0.0, 6.264, 1.579], [-4.176, 4.176, 3.158], [-4.176, 8.351, 3.158], [0.0, 0.0, 3.158], [0.0, 4.176, 3.158], [0.0, 8.351, 3.158], [-6.264, 4.176, 4.531], [2.088, 4.176, 4.531], [2.088, 8.351, 4.531], [-2.088, 4.176, 4.531], [-2.088, 8.351, 4.531], [-2.087, 10.439, 5.915], [-6.279, 6.267, 5.9], [2.109, 6.262, 5.918], [-2.109, 2.087, 5.919], [-2.075, 6.26, 5.899], [-4.176, 6.262, 7.442], [0.014, 6.269, 7.483], [-0.014, 2.075, 7.488], [-4.156, 10.458, 7.52], [-0.019, 10.41, 7.521], [-4.246, 4.198, 9.032], [-4.091, 8.322, 9.04], [-0.002, 4.174, 9.045], [-0.015, 0.025, 9.122], [0.011, 8.312, 9.124], [-6.192, 8.335, 10.349], [-2.152, 4.194, 10.352], [-6.279, 4.214, 10.489], [-2.063, 8.271, 10.512], [2.082, 8.349, 10.536], [-2.192, 2.179, 11.791], [-2.105, 10.417, 11.789], [2.152, 6.174, 11.802], [-6.216, 6.348, 11.858], [-2.161, 6.14, 11.92], [-0.074, 2.71, 13.24], [0.064, 5.629, 13.305], [-4.26, 2.269, 13.437], [-4.112, 10.284, 13.456], [-4.206, 6.291, 13.633], [-7.571, 4.266, 14.582], [-0.564, 8.413, 15.293], [-3.325, 8.358, 15.227], [-5.021, 4.2, 15.249], [1.006, 6.289, 15.64], [-0.643, 1.933, 15.653], [-3.296, 2.342, 16.638], [-3.153, 5.898, 16.62], [-5.558, 8.601, 16.709], [-2.656, 10.611, 16.693], [-0.575, 4.438, 16.716], [2.86, 7.876, 16.752], [-6.6, 5.867, 16.883], [-5.009, 4.008, 18.185], [-3.155, 8.209, 18.194], [-0.91, 1.872, 18.367], [1.269, 5.996, 18.396], [1.54, 8.479, 19.638], [-4.688, 6.405, 19.616], [0.829, 3.594, 19.657], [-1.284, 9.904, 19.507], [-4.693, 9.892, 19.704], [-2.612, 3.695, 19.627], [-1.211, 6.62, 19.437], [-7.456, 4.304, 19.593], [-1.623, 7.472, 22.344], [0.553, 1.145, 22.458], [0.616, 4.76, 22.419], [-1.534, 10.897, 22.402], [-2.435, 2.657, 22.457], [-4.378, 8.886, 22.526], [-4.323, 5.424, 22.445], [2.059, 7.668, 22.526]]}}], "notes_on_the_results": {"notes": ["at electron barriers under 0.19 eV the Fermi level is inside r²SCAN's own conduction band, whose electrons may hold the barrier up", "the search could add or remove atoms at the chemical potentials given, as if from a reservoir, and the interface energy includes what that gained; had the two crystals been their only source, with pure elements left over or the alloy's proportions shifted, the same cells would give 0.76 J/m², or less if those elements reacted in turn", "along (001) this ordered alloy is a stack of pure planes, and the search tried only three of each face's four endings, so which parent compound's layer meets the contact, and a surplus of up to a plane, may come from that limit or from only a slight preference"]}, "run_times": ["structure search with the learned potential PET-MAD (137 atoms): 537 s on 16 vCPUs (Intel Xeon).", "r²SCAN relaxation in our DFT code (137 atoms): 194 s on 16 vCPUs (AMD EPYC).", "r²SCAN single point in our DFT code (137 atoms): 994 s on 60 vCPUs (Intel Xeon)."]}